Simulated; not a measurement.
{"formula": "Cu2CrCl6", "space_group": "P-1", "property": "relaxed structure and formation energy", "method": {"name": "r²SCAN+U+rVV10 (U = 3 eV on Cu and 1 eV on Cr)", "program": "dft", "known_error": "On oxides, oxysalts and halides of mono- and divalent Cu in our tests, each left out of the fit of its elements' energies, it missed measured formation enthalpies by 0.02 eV per atom on average. Its competing phases and elements may have used any of our builds. Put on one zero, their energies agreed within 0.13 meV per atom in nine of ten, but about one magnetic run in fifty ended in another state."}, "notes": ["A learned potential took the relaxation's first steps, and DFT finished it. No distortion of lower symmetry was looked for, except any that an order of spins or orbitals brings, so the crystal may be unstable against one.", "The hull is built from a list of measured and predicted phases of these elements, in the same method. Most of those were relaxed by a learned potential and then loosely by DFT, which in a few left the potential's cell as it was.", "The energies of the metals with a U, and of O₂, F₂ and Cl₂, each have a shift that is fitted to measured formation enthalpies.", "A label such as Cl1 counts that element's sites, in the structure's order.", "The formation energy is relative to Cu's fitted energy, Cr's fitted energy and Cl₂'s fitted energy.", "Our list of phases has no other structure of this formula, so none was compared.", "r²SCAN+U+rVV10 can choose the wrong magnetic order, or give one to a crystal that really has none."], "caution": "Some of these results are doubtful; see the notes after them.", "structure": {"cell": {"a": 6.01, "b": 6.016, "c": 6.65, "alpha": 116.55, "beta": 90.67, "gamma": 116.93}, "sites": [["Cu", "2i", 0.3294, 0.6715, 0.0001], ["Cr", "1a", 0, 0, 0], ["Cl", "2i", 0.1006, 0.8567, 0.2454], ["Cl", "2i", 0.2282, 0.8223, 0.757], ["Cl", "2i", 0.3882, 0.4611, 0.2161]], "relaxed_in": "r²SCAN+U+rVV10 (U = 3 eV on Cu and 1 eV on Cr)", "before_relaxation": {"source": "a calculated one, made by putting other elements into a structure from the Materials Project or the Crystallography Open Database and relaxing it with the learned potential PET-OMat", "space_group": "R-3", "cell": {"a": 6.317, "c": 18.885}, "sites": [["Cu", "6c", 0, 0, 0.2733], ["Cr", "3a", 0, 0, 0], ["Cl", "18f", 0.0015, 0.3021, 0.9263]]}}, "values": {"formation_energy_eV_per_atom": -1.022, "energy_above_hull_meV_per_atom": 23, "band_gap_eV": 0.0, "states_at_fermi_level_per_eV_per_atom": 0.55, "unenhanced_sommerfeld_coefficient_mJ_per_K2_per_mol_of_atoms": 1.3, "density_g_per_cm3": 3.52, "volume_Å3_per_atom": 20.52, "magnetic_order": "antiferromagnetic", "kind_of_order_is_decided_in_this_method": false, "net_moment_μB_per_formula_unit": 0.0, "dimensions_of_bonding": 2, "is_polar": false, "nearest_neighbours_Å": {"Cr–Cl": 2.34, "Cu–Cl": 2.37}, "neighbours": {"Cu": "6 Cl at 2.37 to 2.70 Å [CuCl₆ octahedron, uneven bonds, angles 82 to 96°]", "Cr": "6 Cl (4 at 2.34 and 2 at 2.39 Å) [CrCl₆ octahedron]", "Cl1": "1 Cr at 2.34 Å and 2 Cu at 2.37 and 2.70 Å", "Cl2": "1 Cr at 2.34 Å and 2 Cu at 2.37 and 2.67 Å", "Cl3": "1 Cr at 2.39 Å and 2 Cu at 2.41 and 2.42 Å"}, "shortest_distances_of_other_pairs_Å": {"Cu–Cr": 3.37, "Cu–Cu": 3.51}, "lowest_mixture_of_other_formulas": [{"formula": "CrCl3", "space_group": "R-3", "share_of_atoms": 0.444, "formation_energy_eV_per_atom": -1.428, "structure_is_from": "the Materials Project"}, {"formula": "CuCl2", "space_group": "C2/m", "share_of_atoms": 0.333, "formation_energy_eV_per_atom": -0.754, "structure_is_from": "the Materials Project"}, {"formula": "CuCl", "space_group": "F-43m", "share_of_atoms": 0.222, "formation_energy_eV_per_atom": -0.718, "structure_is_from": "the Materials Project"}], "energy_above_that_mixture_meV_per_atom": 23}, "notes_on_the_results": {"notes": ["The states at the Fermi level are averaged over about 0.1 eV. Its bands overlap so little that this average may be what gives it most of them, so they and the Sommerfeld coefficient are only rough.", "The crystal's relaxation began in space group R-3 with 9 atoms in the primitive cell, and didn't keep that symmetry.", "Through its 6 Cl, Cu shares edges with 3 Cu and 3 Cr. Through its 6 Cl, Cr shares edges with 6 Cu.", "The strongest bonds, judged by their lengths, form layers, and the shortest contact between those is Cl–Cl at 3.54 Å.", "The magnetic order is undecided, since the lowest states are too close to rank with confidence.", "Occupations of the d shells' natural orbitals, out of 1 for each spin, with U = 1 eV on Cr and 3 eV on Cu: Cu, majority 1.00 × 3, 0.99 × 2 and minority 1.00 × 3, 0.99, 0.70; Cr, majority 0.99, 0.98 × 2, 0.38, 0.37 and minority 0.27, 0.25, 0.08 × 3.", "The electrons with a U may settle in several states, and this is the lowest that a search found in this cell.", "Any gap is under 0.05 eV, as the valence and conduction bands touch or nearly do.", "The crystal comes out as a metal with its U, which suits insulators: a U favours moments, and an order of charges or orbitals that would open a gap can be missed."]}, "run_times": {"relaxation_and_ground_state": ["r²SCAN+U+rVV10 single point, 3 runs (9 atoms, 4×4×4 k-mesh, spin-polarised): 58 s to 7.2 min each on 4 vCPUs (Intel Xeon), summing to 9.6 min.", "r²SCAN+U+rVV10 search for the lowest filling of the orbitals, 3 runs (spin-polarised, light settings): from 41 s (18 atoms, 12 k-points) to 23 min (9 atoms, 16 k-points) on 4 vCPUs (Intel Xeon), summing to 25 min.", "r²SCAN+U+rVV10 single point, 9 runs (9 atoms, spin-polarised): from 15 s (60 k-points) to 1.9 min (4×4×4 k-mesh) on 4 vCPUs (Intel Xeon), summing to 8.9 min.", "r²SCAN+U+rVV10 single point, 35 runs (light settings): from 6 s (18 atoms, 18 k-points, spin-polarised) to 29 s (18 atoms, 72 k-points, spin-polarised) on 16 vCPUs (Intel Xeon), summing to 9.3 min.", "r²SCAN+U+rVV10 relaxation, 6 runs (spin-polarised): from 35 s (9 atoms, 6×6×6 k-mesh, 2 steps) to 2.4 min (18 atoms, 224 k-points, 4 steps) on 16 vCPUs (Intel Xeon), summing to 7.3 min.", "r²SCAN+U+rVV10 single point with band energies (18 atoms, 224 k-points, bands at 324 k-points, spin-polarised): 84 s on 16 vCPUs (Intel Xeon).", "Together these used 7.7 vCPU-hours."]}}